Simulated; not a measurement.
{"formula": "MoSe2", "space_group": "R3m", "property": "point defect", "of": {"defect": "Se on Mo's site"}, "method": {"name": "DD-RSH-CAM supercell at one k-point, with the atoms held where r²SCAN+rVV10 left them after a search in PBEsol, and corrected for its size", "program": "VASP 6.6.1, with our DFT code for the band gap and the permittivities, and pydefect 0.10.1 for the correction", "known_error": "This sort of defect wasn't checked systematically, but donors' levels deeper than 0.1 eV were 0.4 eV from measured ones on average, and anion vacancies' 0.2 eV."}, "notes": ["Charges from +2 to −4 were calculated, in a supercell of 48 atoms whose images lie 10.1 Å apart. There, at one mean-value k-point, away from Γ, VASP relaxed 27 defect structures with PBEsol, and then, with r²SCAN+rVV10, the best at each charge that the defect held. A relaxation stops, often at its first step in the second functional, once it is predicted to gain under 4 meV more in the first or 8 meV in the second, and that gain is counted. One that runs out of steps may have up to 50 meV left. The size correction (after Kumagai and Oba) uses a static permittivity of 6.9 to 16.4 by axis.", "Only the nearest neighbours are listed, so longer bonds may be left out."], "caution": "Some of these results are doubtful; see the notes after them.", "structure": {"cell": {"a": 3.308, "c": 19.602}, "sites": [["Mo", "3a", 0, 0, 0], ["Se", "3a", 0, 0, 0.2489], ["Se", "3a", 0, 0, 0.4178]], "relaxed_in": "r²SCAN+rVV10", "starting_structure": "a calculated one from the Open Quantum Materials Database"}, "values": {"host_band_gap_eV": 1.38, "stable_charges": [1, 0, -1, -2], "transition_levels": [{"charges": "+1/0", "above_valence_band_eV": 0.09, "below_conduction_band_eV": 1.28}, {"charges": "0/-1", "above_valence_band_eV": 0.59, "below_conduction_band_eV": 0.79}, {"charges": "-1/-2", "above_valence_band_eV": 1.32, "below_conduction_band_eV": 0.05}]}, "ground_state": {"method": "r²SCAN+rVV10", "program": "our DFT code", "energy_above_hull_meV_per_atom": 0, "magnetic_order": "none"}, "notes_on_the_results": {"notes": ["VASP then ran DD-RSH-CAM on five of the defect's structures and on the perfect cell, with the atoms held. Those are the states that were stable in r²SCAN or might become so, and the hybrid hasn't tested any other charge. The valence-band top is the perfect cell's highest level, moved by r²SCAN's step from its k-point to the true top, and the gap of 1.4 eV is DD-RSH-CAM's by our DFT code. DD-RSH-CAM's share of exact exchange falls from 100% at short range to 8% at long range, which is the inverse of the crystal's electronic permittivity, and is half way between at 0.4 Å. Where a band edge is made of d levels whose shell isn't full, DD-RSH-CAM's gap can be far too wide: by 1 to 3 eV in the monoxides from MnO to NiO (Liu et al., 2020, J. Phys.: Condens. Matter 32, 015502). In our tests it is 0.7 eV too wide in TiO₂, whose shell is empty, and in LiCoO₂, whose cobalt has no moment, it is 6.5 eV where HSE06 gives 4.2.", "As the Fermi level rises through the gap, the defect's charge goes from +1 to 0, then −1, then −2. (+1/0) lies 0.09 eV above the valence-band top and 1.28 eV below the conduction-band bottom. (0/−1) lies 0.59 eV above the valence-band top and 0.79 eV below the conduction-band bottom. (−1/−2) lies 1.32 eV above the valence-band top and 0.05 eV below the conduction-band bottom.", "Counting from the valence-band top, the study from r²SCAN+rVV10's energies, in HSE06's gap of 1.4 eV, has (+1/0) at 0.03 eV; (0/−1) at 0.65 eV; (−1/−2) at 1.17 eV. That puts (+1/0) 1.38 eV, (0/−1) 0.76 eV and (−1/−2) 0.24 eV below HSE06's conduction-band bottom.", "At a charge of +1, with one unpaired electron and 60% of the atoms' spin on four Mo, it has 4 Se at 2.52 Å and 2 Mo at 2.77 Å, where Mo had 6 Se at 2.53 Å, and lies 0.7 Å off the site. At a charge of 0, it has 4 Se at 2.52 Å and 2 Mo at 2.75 Å, where Mo had 6 Se at 2.53 Å, and lies 0.8 Å off the site. At a charge of −1, with one unpaired electron and 71% of the atoms' spin on four Mo, it has 4 Se at 2.53 Å and 2 Mo at 2.76 Å, where Mo had 6 Se at 2.53 Å, and lies 0.7 Å off the site. At a charge of −2, it has 4 Se at 2.52 Å and 2 Mo at 2.77 Å, where Mo had 6 Se at 2.53 Å, and lies 0.7 Å off the site.", "That near the conduction-band bottom, and at so high a charge, (−1/−2) may not lie in the gap at all, given the error of the correction for the cell's size. Not every starting structure settled in the search for a distortion that traps a hole at a charge of −2, so a lower state at a charge of −1 may have been missed.", "The level (+1/0) lies so near the valence-band top that the charge +1 may not be stable.", "The remaining notes are on the crystal's structure and ground state.", "At its size, the gap in r²SCAN+rVV10 is typically 20 to 40% too narrow, by our tests, and can be under half the real one."]}, "run_times": {"this_property": ["Our DFT code, r²SCAN DFPT permittivity and Born charges with their ground state (3 atoms, 256 k-points, 256-point k-mesh for the density and further k-points of its own for the field's response): 12 s on 4 vCPUs (AMD EPYC).", "Our DFT code, RPA@r²SCAN dielectric matrix at one q-point with its ground state (3 atoms, 16 k-points, 556 empty bands, 150 eV screening cutoff): 4 s on 4 vCPUs (AMD EPYC).", "Our DFT code, DD-RSH-CAM single point (3 atoms, 256 k-points): 17 s on 16 vCPUs (AMD EPYC).", "Our DFT code, DD-RSH-CAM's screened stand-in single point with band energies (3 atoms, 256 k-points, bands at 4 k-points): 64 s on 16 vCPUs (Intel Xeon).", "Our DFT code, r²SCAN single point, 2 runs (3 atoms): 2 s (196 k-points) and 3 s (722 k-points) on 4 vCPUs (AMD EPYC).", "Our DFT code, r²SCAN single point with band energies, 4 runs (3 atoms): from 3 s (196 k-points, bands at 19 k-points) to 4 s (432 k-points, bands at 4 k-points) on 4 vCPUs (AMD EPYC), summing to 14 s.", "Our DFT code, HSE06 single point with band energies (3 atoms, 256 k-points, bands at 4 k-points): 20 s on 16 vCPUs (AMD EPYC).", "Our DFT code, r²SCAN DFPT Γ-point phonons, permittivity and Born charges with their ground state (3 atoms, 256 k-points, 256-point k-mesh for the density and further k-points of its own for the field's response): 13 s on 4 vCPUs (AMD EPYC).", "pydefect, finite-size charge corrections, 31 runs: 2 to 4 s each on 4 vCPUs (AMD EPYC), summing to 93 s.", "Its runs, timed or not, include those on the perfect crystal, and the semilocal search for the defect's structures."]}}